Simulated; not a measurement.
{"material": "amorphous SiO₂/largely crystalline HfO₂ with an oxide layer of 75% Ta and 25% Ba", "family": "dipole layers between amorphous silica and largely crystalline hafnia", "design": {"dopant": "Ta", "codopant": "Ba", "share": 25}, "added_cations_1e14_per_cm2": {"Ba": 1.81, "Ta": 5.44}, "method": "Learned potentials made this structure. NEP89 quenched the two films, and PET-MAD relaxed them, and then, with every mass set to 25 u, melted the middle of the stack at 5000 K, held it at 3200 K for 4.5 ps, cooled it to 1400 K in 9 ps and then to 100 K, and relaxed it. r²SCAN at 500 eV (PAW, Γ point, dipole correction) then relaxed it for up to 12 steps, towards 0.12 eV/Å. Atoms tagged 0 stayed where the potentials put them, and those tagged 2 moved as one body. The undoped stacks' and crystalline oxides' values were calculated beforehand in the DFT code, with the same PAW files. A threshold shift is the vacuum step of a blank, which is the same stack with a layer of HfO₂, less this stack's.", "check_against_measurements": "This method missed its check: for six elements, differences between mean shifts were 0.32 V off, where 0.25 was allowed and predicting no change gives 0.44. That supports a large change's direction, and not its size. The other quantities are unchecked. No measured shift was compared for Ba.", "limits": "There is no silicon channel, gate metal or fixed charge, and the layer was put at the interface by hand. The potentials have no explicit long-range electrostatics. PET-MAD's energies favour large dipoles more than r²SCAN's do, so it probably exaggerates differences between layers. The slab's free faces can set its gap. The melt's height is fixed by an assumed volume for each oxide, which the added thickness mostly repeats.", "note": "This is one small glass. Its step scatters from glass to glass by 0.6 to 1.2 V, depending on the layer, so only the mean of many is a prediction. A state's shares are as the DFT code divides it among the atoms, and another division would give other shares.", "zero_of_the_shifts": "The blank only adds HfO₂ to HfO₂, which should shift nothing, yet its vacuum step lies 0.26 ± 0.05 V from that of the stack with no layer, for an unknown cause. So the zero of these shifts is unsure by about that much, and those from the blank were mostly more negative than the measured ones.", "threshold_shift_of_all_cells_V": {"mean": -0.51, "standard_error": 0.082, "cells": 127, "mean_from_the_stack_with_no_layer": -0.246}, "r2SCAN": {"vacuum_step_hafnia_less_silica_eV": -0.737, "slab_gap_eV": 4.0, "highest_filled_state_shares": {"O": 0.93, "Si": 0.04, "Hf": 0.0, "Ta": 0.01, "Ba": 0.01}, "lowest_empty_state_shares": {"O": 0.38, "Si": 0.01, "Hf": 0.02, "Ta": 0.59, "Ba": 0.01}, "threshold_shift_V": -0.279, "largest_force_left_eV_per_angstrom": 0.041, "dopants": {"Ba": {"effective_coordination_number": 5.5, "oxygen_bond_angstrom": 2.705, "share_of_its_oxygens_on_Si": 0.31, "share_of_its_oxygens_on_Hf": 0.46}, "Ta": {"effective_coordination_number": 4.7, "oxygen_bond_angstrom": 1.914, "share_of_its_oxygens_on_Si": 0.22, "share_of_its_oxygens_on_Hf": 0.43}}, "Si_O_Si_bridges": 45, "oxygens_on_one_Si": 6, "O_O_bonds": 0}, "structure_from_the_learned_potentials": {"cell_angstrom": [10.5, 10.5, 30.0], "elements": "O Si O O O Si Si Si Si O O Si O O O O Si O O O O O O Si O Si O O O O O Si O O O O Si O O Si O O Si O Si Si O O O Si Si Si Si O Si Si O Si O O O Si Si O O O O O O O O O O Hf O O O Hf Hf Hf O O O Hf O O O O Hf Hf Hf Hf O Hf Hf O O O O O Hf Hf O O O Hf Hf Hf O O O O O O O Hf O O O O O O O Hf O O Hf Hf Hf O O Hf O O O O Hf O O O O O O Hf O O Ta O O Ta O Ta Ta O Ba O O O O O O Ta O O O O Ta O Ba", "tags": "1001110111111100000110001101011101111010101110000101000111010000011100012222111221212111111121221122212122212222111211122112121221112211221122121111111111111111111111111", "positions_angstrom": [[4.95, 10.07, 12.06], [4.524, 10.298, 5.954], [1.972, 4.996, 6.5], [3.331, 10.487, 10.024], [1.631, 4.813, 10.556], [3.31, 3.01, 12.576], [3.104, 3.962, 7.07], [9.72, 6.731, 12.195], [5.933, 9.083, 11.239], [0.976, 8.555, 10.286], [8.329, 6.739, 12.965], [0.808, 9.116, 11.795], [3.278, 1.427, 12.389], [7.528, 3.471, 10.848], [4.598, 0.019, 7.592], [3.506, 0.895, 5.291], [0.924, 6.164, 6.966], [7.426, 4.479, 6.347], [9.435, 8.549, 8.664], [1.754, 3.468, 12.803], [7.486, 9.441, 11.521], [1.912, 10.171, 6.896], [0.801, 6.593, 8.535], [9.848, 1.529, 6.298], [0.26, 7.898, 12.747], [7.758, 7.138, 14.481], [3.828, 8.836, 5.73], [8.207, 1.383, 12.198], [4.62, 3.964, 6.403], [0.078, 5.423, 12.606], [4.125, 6.017, 10.525], [10.461, 7.595, 9.469], [3.237, 8.404, 8.249], [4.074, 3.546, 13.888], [5.502, 5.222, 12.66], [10.06, 3.2, 11.343], [3.452, 0.03, 11.663], [7.57, 10.186, 7.548], [8.55, 3.54, 13.477], [2.565, 8.672, 6.774], [10.116, 10.194, 11.887], [9.697, 3.078, 6.705], [8.567, 2.944, 11.979], [5.679, 7.639, 11.848], [5.544, 6.127, 11.346], [2.15, 1.126, 6.174], [9.974, 0.565, 7.612], [9.91, 5.659, 6.582], [6.497, 2.114, 6.934], [3.223, 4.731, 10.14], [7.138, 0.727, 6.364], [8.625, 0.074, 11.383], [8.919, 4.444, 7.053], [8.658, 4.427, 8.672], [4.135, 9.626, 8.877], [7.306, 4.496, 9.608], [5.484, 9.118, 9.663], [0.751, 4.2, 11.778], [6.092, 4.233, 8.55], [2.252, 9.605, 12.28], [2.488, 2.455, 7.07], [8.942, 10.105, 8.43], [6.124, 3.7, 7.006], [1.508, 7.546, 6.292], [8.492, 1.073, 5.519], [6.809, 5.851, 10.347], [8.724, 0.386, 9.81], [9.583, 6.804, 10.59], [3.309, 4.565, 8.536], [6.03, 0.002, 5.418], [0.724, 1.404, 5.441], [3.791, 3.54, 11.101], [3.62, 2.681, 22.891], [5.37, 3.797, 23.172], [0.123, 5.207, 22.69], [5.363, 5.168, 24.641], [1.955, 6.507, 20.644], [7.07, 0.267, 20.502], [7.132, 5.44, 20.584], [7.122, 1.214, 24.282], [7.12, 10.458, 22.7], [7.213, 1.542, 18.817], [1.868, 10.418, 24.654], [5.472, 2.798, 18.998], [7.117, 7.931, 22.883], [5.375, 9.37, 21.04], [1.867, 9.279, 21.068], [8.867, 1.38, 20.726], [1.906, 7.89, 19.218], [3.518, 0.061, 20.522], [0.101, 5.452, 20.558], [1.832, 2.787, 19.373], [3.608, 5.208, 22.691], [8.782, 2.872, 19.187], [8.873, 3.796, 23.175], [8.866, 5.171, 24.642], [3.027, 1.083, 18.715], [5.406, 4.036, 21.0], [8.875, 10.418, 24.652], [5.37, 10.419, 24.655], [5.367, 9.049, 23.182], [3.714, 5.279, 20.582], [3.617, 10.457, 22.698], [0.398, 9.39, 19.123], [0.122, 2.681, 22.893], [3.613, 6.459, 24.276], [1.87, 3.798, 23.179], [0.082, 0.208, 20.666], [0.121, 10.459, 22.694], [0.116, 7.933, 22.886], [5.374, 2.361, 24.702], [1.862, 7.612, 24.706], [8.815, 4.052, 20.966], [2.193, 7.323, 17.219], [3.634, 9.05, 19.186], [3.621, 1.212, 24.282], [7.078, 4.079, 19.026], [8.89, 6.58, 20.868], [0.117, 4.096, 15.088], [1.872, 2.361, 24.709], [5.368, 7.609, 24.704], [0.113, 3.951, 19.169], [7.064, 9.359, 19.077], [7.115, 6.462, 24.271], [1.691, 10.167, 16.83], [7.112, 5.207, 22.686], [5.462, 8.006, 19.394], [8.868, 9.049, 23.178], [0.122, 1.21, 24.282], [5.228, 1.324, 20.389], [5.388, 6.582, 20.863], [8.842, 8.012, 19.32], [7.124, 2.682, 22.888], [8.863, 7.611, 24.703], [7.208, 6.845, 19.042], [0.032, 6.859, 18.987], [1.866, 9.049, 23.179], [3.615, 7.932, 22.892], [5.334, 7.949, 17.254], [1.758, 1.358, 20.82], [1.866, 5.169, 24.652], [8.871, 2.362, 24.709], [8.9, 9.309, 20.952], [0.116, 6.463, 24.276], [2.409, 1.702, 15.102], [9.204, 9.063, 17.349], [4.016, 6.718, 16.873], [8.082, 8.621, 14.825], [1.886, 4.057, 21.048], [3.385, 1.013, 16.73], [3.605, 3.763, 19.17], [0.845, 2.509, 15.706], [5.082, 5.075, 14.581], [10.052, 1.13, 15.91], [0.832, 6.715, 15.196], [1.677, 2.862, 17.274], [6.242, 6.642, 14.69], [4.793, 5.032, 16.631], [3.571, 6.366, 14.955], [3.889, 6.486, 18.871], [4.881, 2.103, 17.177], [8.466, 4.124, 15.337], [8.796, 3.287, 16.958], [10.396, 1.351, 18.726], [8.648, 6.013, 15.427], [6.618, 4.012, 15.191], [10.484, 10.413, 17.412], [4.327, 10.197, 16.036], [6.847, 10.172, 16.308]]}, "structure_after_r2SCAN": {"cell_angstrom": [10.5, 10.5, 30.0], "elements": "O Si O O O Si Si Si Si O O Si O O O O Si O O O O O O Si O Si O O O O O Si O O O O Si O O Si O O Si O Si Si O O O Si Si Si Si O Si Si O Si O O O Si Si O O O O O O O O O O Hf O O O Hf Hf Hf O O O Hf O O O O Hf Hf Hf Hf O Hf Hf O O O O O Hf Hf O O O Hf Hf Hf O O O O O O O Hf O O O O O O O Hf O O Hf Hf Hf O O Hf O O O O Hf O O O O O O Hf O O Ta O O Ta O Ta Ta O Ba O O O O O O Ta O O O O Ta O Ba", "tags": "1001110111111100000110001101011101111010101110000101000111010000011100012222111221212111111121221122212122212222111211122112121221112211221122121111111111111111111111111", "positions_angstrom": [[4.941, 10.01, 12.04], [4.524, 10.298, 5.954], [1.972, 4.996, 6.5], [3.321, 10.471, 10.015], [1.63, 4.783, 10.537], [3.316, 2.964, 12.528], [3.104, 3.962, 7.07], [9.734, 6.676, 12.169], [5.933, 9.036, 11.219], [0.976, 8.544, 10.286], [8.336, 6.671, 12.917], [0.804, 9.081, 11.802], [3.311, 1.388, 12.352], [7.528, 3.451, 10.825], [4.598, 0.019, 7.592], [3.506, 0.895, 5.291], [0.924, 6.164, 6.966], [7.426, 4.479, 6.347], [9.435, 8.549, 8.664], [1.748, 3.386, 12.759], [7.484, 9.406, 11.493], [1.912, 10.171, 6.896], [0.801, 6.593, 8.535], [9.848, 1.529, 6.298], [0.272, 7.84, 12.726], [7.774, 7.089, 14.429], [3.828, 8.836, 5.73], [8.2, 1.356, 12.17], [4.62, 3.964, 6.403], [0.085, 5.366, 12.57], [4.122, 5.992, 10.538], [10.459, 7.592, 9.466], [3.237, 8.404, 8.249], [4.092, 3.498, 13.826], [5.566, 5.138, 12.604], [10.067, 3.144, 11.282], [3.453, -0.016, 11.652], [7.57, 10.186, 7.548], [8.602, 3.508, 13.426], [2.565, 8.672, 6.774], [10.103, 10.148, 11.908], [9.697, 3.078, 6.705], [8.577, 2.91, 11.937], [5.686, 7.599, 11.84], [5.56, 6.091, 11.331], [2.15, 1.126, 6.174], [9.974, 0.565, 7.612], [9.91, 5.659, 6.582], [6.497, 2.114, 6.934], [3.221, 4.713, 10.135], [7.138, 0.727, 6.364], [8.622, 0.037, 11.379], [8.919, 4.444, 7.053], [8.658, 4.427, 8.672], [4.135, 9.626, 8.877], [7.309, 4.49, 9.6], [5.48, 9.092, 9.646], [0.75, 4.144, 11.743], [6.092, 4.233, 8.55], [2.244, 9.582, 12.285], [2.488, 2.455, 7.07], [8.942, 10.105, 8.43], [6.124, 3.7, 7.006], [1.508, 7.546, 6.292], [8.492, 1.073, 5.519], [6.822, 5.853, 10.317], [8.744, 0.374, 9.814], [9.589, 6.778, 10.568], [3.309, 4.565, 8.536], [6.03, 0.002, 5.418], [0.724, 1.404, 5.441], [3.786, 3.494, 11.053], [3.695, 2.531, 22.756], [5.446, 3.648, 23.037], [0.199, 5.058, 22.555], [5.439, 5.019, 24.506], [2.034, 6.357, 20.527], [7.143, 0.129, 20.382], [7.202, 5.294, 20.454], [7.198, 1.065, 24.146], [7.196, 10.308, 22.564], [7.284, 1.402, 18.689], [1.944, 10.269, 24.518], [5.546, 2.658, 18.868], [7.193, 7.782, 22.747], [5.462, 9.23, 20.912], [1.939, 9.126, 20.93], [8.932, 1.245, 20.61], [1.973, 7.774, 19.139], [3.586, -0.074, 20.393], [0.181, 5.309, 20.431], [1.905, 2.64, 19.246], [3.684, 5.059, 22.555], [8.855, 2.737, 19.072], [8.949, 3.647, 23.04], [8.942, 5.021, 24.507], [3.068, 0.93, 18.572], [5.482, 3.88, 20.852], [8.951, 10.269, 24.516], [5.446, 10.27, 24.52], [5.443, 8.9, 23.047], [3.783, 5.126, 20.447], [3.692, 10.307, 22.563], [0.48, 9.273, 18.988], [0.198, 2.532, 22.757], [3.689, 6.31, 24.14], [1.946, 3.649, 23.043], [0.146, 0.077, 20.538], [0.197, 10.309, 22.559], [0.192, 7.783, 22.75], [5.449, 2.212, 24.566], [1.938, 7.462, 24.57], [8.885, 3.915, 20.837], [2.281, 7.253, 17.133], [3.717, 8.917, 19.072], [3.697, 1.062, 24.146], [7.147, 3.94, 18.893], [8.968, 6.442, 20.732], [0.159, 4.073, 15.038], [1.948, 2.211, 24.574], [5.444, 7.459, 24.568], [0.185, 3.808, 19.054], [7.154, 9.221, 18.959], [7.191, 6.312, 24.136], [1.749, 10.021, 16.665], [7.188, 5.058, 22.551], [5.542, 7.863, 19.297], [8.944, 8.9, 23.043], [0.198, 1.06, 24.147], [5.292, 1.172, 20.241], [5.458, 6.431, 20.752], [8.915, 7.865, 19.201], [7.2, 2.533, 22.753], [8.939, 7.462, 24.567], [7.28, 6.704, 18.924], [0.119, 6.726, 18.864], [1.942, 8.9, 23.044], [3.691, 7.782, 22.756], [5.427, 7.863, 17.165], [1.831, 1.214, 20.696], [1.942, 5.02, 24.517], [8.947, 2.212, 24.573], [8.985, 9.168, 20.819], [0.192, 6.314, 24.14], [2.458, 1.597, 14.984], [9.31, 8.91, 17.2], [4.093, 6.651, 16.779], [8.106, 8.579, 14.731], [1.962, 3.908, 20.911], [3.426, 0.873, 16.581], [3.673, 3.613, 19.03], [0.887, 2.436, 15.566], [5.128, 4.998, 14.527], [10.141, 1.022, 15.777], [0.833, 6.719, 15.2], [1.699, 2.735, 17.149], [6.262, 6.586, 14.635], [4.842, 4.942, 16.553], [3.613, 6.274, 14.872], [3.971, 6.351, 18.758], [4.941, 1.936, 17.048], [8.524, 4.085, 15.285], [8.875, 3.187, 16.866], [10.455, 1.209, 18.602], [8.667, 5.98, 15.388], [6.677, 3.946, 15.125], [10.557, 10.283, 17.274], [4.352, 10.047, 15.893], [6.869, 10.075, 16.312]]}, "run_times": ["melt and quench of 2 cells with the learned potential PET-MAD, 64 runs (169 atoms): 2,035 to 5,130 s each on 4 vCPUs (AMD EPYC, Intel Xeon).", "r²SCAN relaxation, 128 runs (169 atoms): 124 to 1,449 s each on 16 vCPUs (AMD EPYC, Intel Xeon).", "HSE06 single point, 4 runs (169 atoms): 440 to 736 s each on 16 vCPUs (AMD EPYC, Intel Xeon)."]}